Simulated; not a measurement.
{"formula": "CaNi2SiP", "space_group": "I4mm", "property": "optical response and colour of a metal", "method": {"name": "r²SCAN", "program": "dft", "known_error": "In our tests on 21 metals, its reflectance near 633 nm missed the measured one by 4 percentage points in the median, but by 19 to 28 in copper, TiN and AuAl₂, and in an earlier test by 38 in VN."}, "notes": ["The spectrum is that of independent particles, without local fields or spin–orbit coupling. The free electrons' damping isn't calculated, but taken as 0.1 eV. The transitions between bands are smeared by 0.1 eV, and their lifetimes, which would smooth peaks and dips, are left out.", "A reflectance is a flat surface's at normal incidence, and the colour is that of its mirror reflection in daylight. They and ε are means over polarisations. The film is free-standing and has that mean ε, and the sunlight is AM1.5G. The sphere is far smaller than the wavelength, and a value for a range is a mean over photon energy. The dip is the lowest clear local minimum from 390 to 750 nm, and its place is only rough.", "The lowest plasmon is taken as the first energy at which ε₁ rises through zero with an ε₂ under 2, or under 5 if that zero is sharp. The strongest peak of energy loss can lie far higher."], "structure": {"cell": {"a": 3.922, "c": 9.458}, "sites": [["Ca", "2a", 0, 0, 0], ["Ni", "4b", 0, 0.5, 0.2458], ["Si", "2a", 0, 0, 0.3708], ["P", "2a", 0, 0, 0.6242]], "relaxed_in": "r²SCAN", "starting_structure": "a calculated one from the Open Quantum Materials Database"}, "values": {"unscreened_plasma_energy_of_free_electrons_eV": 4.46, "least_unscreened_plasma_energy_over_polarisations_eV": 4.2, "polarisation_of_plasmon_and_onset": "along c", "lowest_plasmon_eV": 2.14, "interband_onset_eV": null, "width_of_clear_window_above_plasmon_eV": 0.0, "reflectance_percent": {"450 nm": 39, "550 nm": 31, "633 nm": 43, "650 nm": 46}, "permittivity_at_633_nm": {"ε1": -0.63, "ε2": 7.9}, "dip_in_reflectance": {"wavelength_nm": 540, "reflectance_percent": 31}, "interband_ε2": {"0.5 eV": 53, "0.75 eV": 38, "1 eV": 20, "1.25 eV": 16, "1.5 eV": 13, "2 eV": 7.7, "3 eV": 11, "5 eV": 6.2}, "plasmonic_quality_−ε1/ε2_at_633_nm": 0.08, "colour_CIELAB": {"L*": 65, "a*": 11, "b*": -5, "C*": 12}, "sunlight_absorbed_by_an_opaque_piece_percent": 46, "daylight_through_a_10_nm_film_percent": 48, "width_of_hyperbolic_range_eV": 0.0, "absorption_of_a_small_sphere_in_water_um2_per_um3": {"400 to 700 nm": 20, "700 to 1350 nm": 8.4}, "mean_interband_ε2_from_800_to_2500_nm": 26}, "ground_state": {"method": "r²SCAN", "program": "dft", "energy_above_hull_meV_per_atom": 25, "magnetic_order": "none"}, "notes_on_the_results": {"notes": ["The free electrons' plasma energy is 4.46 eV (4.2 across c and 4.9 along c). The plasmon is given for light polarised along c, where the crystal conducts best. With the transitions between bands, the lowest plasmon lies at 2.14 eV, where that polarisation's ε₁ rises through zero and ε₂, with the free electrons' part, is 4.1. With such a loss a zero counts only if its width is under a fifth of its energy, and this one's width is 0.40 eV. By axis, the lowest plasmons are: none under 8 eV (a zero at 1.91 eV is too damped) across c and 2.14 eV along c.", "Up to 8 eV, the mean ε₂ of the transitions between bands has a local peak of 11 at 2.9 eV. For light polarised along c, the ε₂ of the transitions between bands is already over 1 at 0.3 eV, the lowest energy that is looked at, so no onset is given. It is over 1 at the plasmon, so no clear window, in which it would stay under 1, opens there.", "At 633 nm, by axis, ε is 0.73 + 9.4i across c and −3.4 + 5.1i along c. Depending on the polarisation, it reflects 40% across c and 50% along c, a contrast of 11 points by the unrounded values.", "Between 0.5 and 5 eV, a small sphere of it in water absorbs with its most prominent peak at 1.99 eV, where its cross-section for each volume is 26 μm² per μm³ and ε is −2.8 + 4.9i for the polarisation that absorbs most. By 5 eV that cross-section has risen further, to 53. The sphere's plasmon needs ε₁ near −3.5 and a small ε₂.", "From 6.96 eV to 7.91 eV, ε₁ is negative for one polarisation and positive for another, and that is the widest of several such stretches. But to count as hyperbolic it has to be larger in size than ε₂ in both, and no such range is 0.05 eV wide. Within that stretch it comes nearest at 7.25 eV, where ε is 1.6 + 5.6i across c and −2.4 + 8.3i along c."]}, "run_times": {"this_property": ["r²SCAN single point with independent-particle optics (5 atoms, 864 k-points, 67 bands, k·p interpolation between the k-points): 55 s on 4 vCPUs (AMD EPYC)."]}}